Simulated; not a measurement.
{"material": "amorphous SiO₂/largely crystalline HfO₂ with an oxide layer of 50% La and 50% Lu", "family": "dipole layers between amorphous silica and largely crystalline hafnia", "design": {"dopant": "La", "codopant": "Lu", "share": 50}, "added_cations_1e14_per_cm2": {"La": 3.63, "Lu": 3.63}, "method": "Learned potentials made this structure. NEP89 quenched the two films, and PET-MAD relaxed them, and then, with every mass set to 25 u, melted the middle of the stack at 5000 K, held it at 3200 K for 4.5 ps, cooled it to 1400 K in 9 ps and then to 100 K, and relaxed it. r²SCAN at 500 eV (PAW, Γ point, dipole correction) then relaxed it for up to 12 steps, towards 0.12 eV/Å. Atoms tagged 0 stayed where the potentials put them, and those tagged 2 moved as one body. The undoped stacks' and crystalline oxides' values were calculated beforehand in the DFT code, with the same PAW files. A threshold shift is the vacuum step of a blank, which is the same stack with a layer of HfO₂, less this stack's.", "check_against_measurements": "This method missed its check: for six elements, differences between mean shifts were 0.32 V off, where 0.25 was allowed and predicting no change gives 0.44. That supports a large change's direction, and not its size. The other quantities are unchecked. No measured shift was compared for Lu.", "limits": "There is no silicon channel, gate metal or fixed charge, and the layer was put at the interface by hand. The potentials have no explicit long-range electrostatics. PET-MAD's energies favour large dipoles more than r²SCAN's do, so it probably exaggerates differences between layers. The slab's free faces can set its gap. The melt's height is fixed by an assumed volume for each oxide, which the added thickness mostly repeats.", "note": "This is one small glass. Its step scatters from glass to glass by 0.6 to 1.2 V, depending on the layer, so only the mean of many is a prediction. A state's shares are as the DFT code divides it among the atoms, and another division would give other shares.", "zero_of_the_shifts": "The blank only adds HfO₂ to HfO₂, which should shift nothing, yet its vacuum step lies 0.26 ± 0.05 V from that of the stack with no layer, for an unknown cause. So the zero of these shifts is unsure by about that much, and those from the blank were mostly more negative than the measured ones.", "threshold_shift_of_all_cells_V": {"mean": -0.413, "standard_error": 0.068, "cells": 128, "mean_from_the_stack_with_no_layer": -0.148}, "r2SCAN": {"vacuum_step_hafnia_less_silica_eV": -1.17, "slab_gap_eV": 4.166, "highest_filled_state_shares": {"Si": 0.01, "O": 0.88, "Hf": 0.01, "La": 0.04, "Lu": 0.07}, "lowest_empty_state_shares": {"Si": 0.0, "O": 0.39, "Hf": 0.61, "La": 0.0, "Lu": 0.0}, "threshold_shift_V": -0.762, "largest_force_left_eV_per_angstrom": 0.085, "dopants": {"La": {"effective_coordination_number": 5.32, "oxygen_bond_angstrom": 2.418, "share_of_its_oxygens_on_Si": 0.35, "share_of_its_oxygens_on_Hf": 0.55}, "Lu": {"effective_coordination_number": 5.53, "oxygen_bond_angstrom": 2.221, "share_of_its_oxygens_on_Si": 0.22, "share_of_its_oxygens_on_Hf": 0.67}}, "Si_O_Si_bridges": 44, "oxygens_on_one_Si": 7, "O_O_bonds": 0}, "structure_from_the_learned_potentials": {"cell_angstrom": [10.5, 10.5, 29.0], "elements": "Si O O O O Si Si O O O Si O Si O O Si Si O Si Si O O O O O O O Si O O Si O O O O O O O Si O Si Si O O Si O Si O O O O Si O O O O Si O O O Si O O Si O O Si O O Si Si Si O Hf Hf O O O O O O O O Hf O Hf O O O O O Hf O Hf O Hf O O O O O Hf Hf O O Hf Hf O O O O O Hf Hf O O O O Hf Hf O O O O Hf Hf O O O O Hf Hf O O Hf Hf O Hf Hf O O O Hf O La La Lu O La O O O O O O O Lu O O Lu O Lu O La", "tags": "00000101101101110010101010110010110000110110010101101101111000011010010022122212111111222121212112212111221211122211112212211211122222211221221111111111111111111111", "positions_angstrom": [[2.89, 8.423, 5.637], [7.888, 6.806, 5.986], [8.286, 2.009, 6.964], [9.665, 8.575, 5.489], [4.387, 8.602, 5.062], [9.646, 10.369, 12.018], [6.776, 9.222, 8.519], [4.258, 3.195, 9.762], [3.011, 3.998, 13.3], [8.072, 8.752, 7.655], [1.801, 9.907, 13.601], [0.573, 4.478, 12.639], [1.938, 3.24, 6.704], [7.119, 10.275, 9.695], [8.434, 7.094, 10.58], [8.438, 5.569, 9.698], [1.843, 8.073, 8.178], [3.144, 2.26, 6.225], [6.885, 0.748, 11.022], [1.388, 6.0, 6.179], [8.297, 0.8, 11.911], [4.971, 0.527, 5.472], [2.89, 0.588, 13.793], [1.742, 9.541, 5.28], [9.403, 4.701, 10.581], [8.966, 5.626, 8.174], [6.527, 0.221, 14.574], [9.826, 3.738, 11.837], [0.643, 9.047, 7.637], [0.4, 2.81, 6.4], [0.424, 1.327, 9.974], [2.182, 4.626, 5.942], [6.11, 7.368, 12.016], [8.658, 3.482, 12.862], [7.006, 9.18, 5.227], [5.868, 2.868, 5.916], [1.496, 6.551, 7.711], [10.315, 5.756, 5.882], [1.88, 7.702, 11.346], [6.183, 7.948, 9.357], [8.16, 8.385, 6.061], [9.355, 7.406, 12.003], [5.66, 0.521, 12.007], [10.125, 0.452, 6.01], [8.85, 5.644, 6.55], [2.038, 1.582, 9.956], [0.329, 9.528, 6.1], [2.175, 8.081, 9.77], [4.987, 1.571, 7.976], [10.478, 10.4, 10.624], [2.556, 6.352, 11.946], [9.874, 1.693, 6.981], [0.301, 7.356, 11.372], [6.608, 2.154, 10.266], [2.157, 7.042, 5.202], [8.981, 6.63, 13.319], [6.633, 7.039, 10.59], [2.142, 4.168, 10.707], [1.468, 9.141, 14.996], [5.635, 9.435, 7.392], [4.702, 1.822, 6.383], [6.578, 3.609, 8.278], [3.113, 8.473, 7.254], [2.166, 4.772, 12.197], [8.9, 8.94, 12.302], [1.97, 3.516, 8.289], [2.651, 3.079, 9.682], [10.328, 1.296, 8.466], [8.047, 4.34, 6.086], [5.602, 2.611, 9.102], [7.188, 3.207, 6.808], [5.518, 9.542, 5.779], [3.446, 2.199, 22.11], [10.445, 0.729, 23.503], [6.496, 10.445, 16.553], [6.941, 2.199, 22.115], [5.19, 4.686, 23.88], [5.196, 7.128, 23.931], [5.259, 8.695, 20.325], [5.197, 9.936, 23.876], [8.606, 3.728, 20.024], [6.936, 6.026, 14.995], [10.496, 8.9, 18.078], [3.438, 9.568, 19.775], [0.245, 0.058, 13.206], [0.148, 9.981, 19.753], [10.442, 4.727, 21.923], [10.44, 7.45, 22.118], [10.451, 9.978, 21.919], [10.167, 1.131, 18.68], [1.698, 9.933, 23.874], [6.19, 4.589, 16.046], [3.443, 4.728, 21.925], [3.41, 4.808, 19.81], [10.443, 2.202, 22.117], [6.923, 5.094, 19.703], [1.665, 8.677, 20.331], [3.444, 7.448, 22.12], [8.691, 4.686, 23.879], [8.701, 9.14, 20.112], [6.948, 7.446, 22.112], [10.367, 5.07, 19.609], [8.681, 7.699, 18.252], [3.564, 8.387, 18.145], [1.698, 1.875, 23.927], [3.446, 0.729, 23.502], [5.214, 2.243, 18.662], [8.69, 7.131, 23.938], [5.264, 3.562, 20.32], [8.706, 7.933, 16.178], [5.084, 1.22, 16.921], [3.45, 9.973, 21.92], [6.944, 5.98, 23.507], [8.692, 3.316, 22.405], [5.001, 6.021, 19.474], [2.016, 0.537, 19.497], [10.192, 2.156, 14.944], [7.076, 6.342, 17.951], [6.943, 0.731, 23.506], [8.693, 8.566, 22.403], [7.125, 1.274, 18.913], [1.691, 4.683, 23.879], [8.698, 9.939, 23.871], [6.898, 9.04, 18.169], [6.748, 10.084, 19.882], [1.693, 8.564, 22.403], [1.712, 1.746, 16.726], [1.621, 3.562, 20.318], [3.419, 3.28, 18.424], [5.191, 1.88, 23.933], [5.193, 3.318, 22.405], [5.197, 8.564, 22.404], [1.687, 7.125, 23.933], [6.944, 9.976, 21.922], [10.439, 5.979, 23.508], [5.277, 7.363, 17.652], [0.059, 3.681, 18.157], [1.694, 3.317, 22.403], [3.441, 5.978, 23.51], [8.236, 1.013, 16.459], [8.692, 1.879, 23.932], [6.945, 4.724, 21.924], [1.503, 2.29, 18.597], [5.899, 3.079, 14.763], [6.875, 8.094, 14.105], [1.5, 3.475, 15.076], [8.11, 2.383, 14.565], [10.018, 6.228, 17.857], [1.578, 7.156, 17.083], [6.83, 5.511, 9.995], [10.33, 2.423, 11.002], [8.643, 6.301, 19.95], [1.834, 5.888, 19.187], [0.815, 5.629, 15.55], [2.197, 8.947, 12.321], [6.535, 3.764, 18.046], [4.876, 1.349, 13.768], [8.246, 3.973, 16.073], [5.623, 8.592, 16.042], [9.174, 5.932, 15.444], [4.84, 0.596, 19.737], [8.604, 2.641, 18.002], [4.6, 5.812, 16.645], [0.016, 0.206, 16.129]]}, "structure_after_r2SCAN": {"cell_angstrom": [10.5, 10.5, 29.0], "elements": "Si O O O O Si Si O O O Si O Si O O Si Si O Si Si O O O O O O O Si O O Si O O O O O O O Si O Si Si O O Si O Si O O O O Si O O O O Si O O O Si O O Si O O Si O O Si Si Si O Hf Hf O O O O O O O O Hf O Hf O O O O O Hf O Hf O Hf O O O O O Hf Hf O O Hf Hf O O O O O Hf Hf O O O O Hf Hf O O O O Hf Hf O O O O Hf Hf O O Hf Hf O Hf Hf O O O Hf O La La Lu O La O O O O O O O Lu O O Lu O Lu O La", "tags": "00000101101101110010101010110010110000110110010101101101111000011010010022122212111111222121212112212111221211122211112212211211122222211221221111111111111111111111", "positions_angstrom": [[2.89, 8.423, 5.637], [7.888, 6.806, 5.986], [8.286, 2.009, 6.964], [9.665, 8.575, 5.489], [4.387, 8.602, 5.062], [9.459, 10.309, 11.944], [6.776, 9.222, 8.519], [4.224, 3.162, 9.771], [2.828, 3.844, 13.258], [8.072, 8.752, 7.655], [1.584, 9.787, 13.564], [0.418, 4.426, 12.558], [1.938, 3.24, 6.704], [7.101, 10.264, 9.695], [8.312, 7.001, 10.503], [8.338, 5.496, 9.642], [1.843, 8.073, 8.178], [3.144, 2.26, 6.225], [6.752, 0.739, 10.982], [1.388, 6.0, 6.179], [8.12, 0.773, 11.956], [4.971, 0.527, 5.472], [2.559, 0.552, 13.725], [1.742, 9.541, 5.28], [9.326, 4.586, 10.445], [8.966, 5.626, 8.174], [6.168, 0.224, 14.308], [9.671, 3.697, 11.767], [0.643, 9.047, 7.637], [0.4, 2.81, 6.4], [0.362, 1.295, 9.991], [2.182, 4.626, 5.942], [5.89, 7.274, 11.865], [8.422, 3.55, 12.708], [7.006, 9.18, 5.227], [5.868, 2.868, 5.916], [1.496, 6.551, 7.711], [10.315, 5.756, 5.882], [1.766, 7.628, 11.324], [6.152, 7.923, 9.275], [8.16, 8.385, 6.061], [9.218, 7.369, 11.896], [5.419, 0.535, 11.807], [10.125, 0.452, 6.01], [8.85, 5.644, 6.55], [1.98, 1.56, 9.988], [0.329, 9.528, 6.1], [2.145, 8.039, 9.774], [4.987, 1.571, 7.976], [10.347, 10.368, 10.587], [2.401, 6.285, 11.977], [9.874, 1.693, 6.981], [0.176, 7.34, 11.282], [6.612, 2.166, 10.239], [2.157, 7.042, 5.202], [8.81, 6.589, 13.185], [6.508, 6.958, 10.486], [2.077, 4.145, 10.678], [1.232, 8.987, 14.929], [5.635, 9.435, 7.392], [4.702, 1.822, 6.383], [6.578, 3.609, 8.278], [3.113, 8.473, 7.254], [2.023, 4.698, 12.179], [8.679, 8.889, 12.113], [1.97, 3.516, 8.289], [2.613, 3.046, 9.683], [10.328, 1.296, 8.466], [8.047, 4.34, 6.086], [5.583, 2.622, 9.098], [7.188, 3.207, 6.808], [5.518, 9.542, 5.779], [2.888, 2.196, 21.745], [9.888, 0.726, 23.138], [6.015, 10.476, 16.273], [6.384, 2.195, 21.749], [4.633, 4.683, 23.515], [4.639, 7.124, 23.566], [4.706, 8.682, 19.971], [4.64, 9.932, 23.511], [8.053, 3.687, 19.674], [6.593, 5.982, 14.69], [9.971, 8.854, 17.765], [2.881, 9.517, 19.412], [0.016, -0.132, 13.172], [-0.402, 9.938, 19.432], [9.885, 4.723, 21.558], [9.882, 7.447, 21.752], [9.893, 9.974, 21.554], [9.618, 1.096, 18.395], [1.14, 9.93, 23.509], [5.776, 4.572, 15.691], [2.885, 4.724, 21.559], [2.877, 4.788, 19.448], [9.886, 2.198, 21.752], [6.394, 5.062, 19.341], [1.116, 8.624, 19.972], [2.886, 7.444, 21.755], [8.134, 4.683, 23.513], [8.14, 9.101, 19.774], [6.39, 7.443, 21.746], [9.852, 5.041, 19.234], [8.166, 7.673, 17.92], [3.058, 8.343, 17.781], [1.14, 1.871, 23.561], [2.889, 0.725, 23.136], [4.64, 2.239, 18.244], [8.132, 7.127, 23.573], [4.696, 3.514, 19.942], [8.25, 7.931, 15.847], [4.601, 1.319, 16.429], [2.892, 9.969, 21.554], [6.386, 5.977, 23.142], [8.134, 3.313, 22.04], [4.474, 5.988, 19.102], [1.449, 0.496, 19.244], [9.812, 2.035, 14.649], [6.571, 6.301, 17.587], [6.385, 0.728, 23.14], [8.136, 8.563, 22.037], [6.53, 1.194, 18.454], [1.134, 4.679, 23.514], [8.14, 9.936, 23.506], [6.382, 8.985, 17.836], [6.181, 10.048, 19.519], [1.135, 8.56, 22.037], [1.238, 1.569, 16.514], [1.087, 3.547, 19.972], [2.848, 3.27, 18.043], [4.634, 1.876, 23.568], [4.635, 3.315, 22.04], [4.639, 8.561, 22.039], [1.13, 7.122, 23.567], [6.386, 9.973, 21.557], [9.881, 5.975, 23.143], [4.781, 7.334, 17.274], [-0.455, 3.626, 17.809], [1.137, 3.313, 22.038], [2.883, 5.975, 23.145], [7.808, 0.95, 16.153], [8.134, 1.876, 23.567], [6.387, 4.721, 21.558], [0.948, 2.224, 18.331], [5.582, 3.086, 14.385], [6.594, 8.106, 13.912], [1.143, 3.328, 14.925], [7.731, 2.297, 14.257], [9.481, 6.178, 17.482], [1.126, 7.15, 16.719], [6.722, 5.441, 9.896], [10.228, 2.338, 11.047], [8.123, 6.266, 19.592], [1.296, 5.862, 18.852], [0.45, 5.493, 15.316], [2.078, 8.863, 12.309], [6.006, 3.732, 17.698], [4.508, 1.384, 13.557], [7.814, 3.886, 15.808], [5.158, 8.618, 15.712], [8.791, 5.816, 15.251], [4.261, 0.542, 19.244], [8.084, 2.593, 17.672], [4.152, 5.789, 16.249], [-0.451, 0.092, 15.859]]}, "run_times": ["melt and quench of 2 cells with the learned potential PET-MAD, 64 runs (164 atoms): 2,017 to 5,329 s each on 4 vCPUs (AMD EPYC, Intel Xeon).", "r²SCAN relaxation, 128 runs (164 atoms): 129 to 757 s each on 16 vCPUs (AMD EPYC, Intel Xeon).", "HSE06 single point, 4 runs (164 atoms): 446 to 732 s each on 16 vCPUs (AMD EPYC, Intel Xeon)."]}